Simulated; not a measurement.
{"formula": "PbPtCl6", "space_group": "R-3m", "property": "refractive index and optical absorption", "method": {"name": "r²SCAN+rVV10 by independent particles, moved to HSE06's gap, without excitons, local fields, phonons or spin–orbit coupling", "program": "dft", "known_error": "In our tests on 54 crystals with direct gaps over 1.2 eV, it missed the refractive index measured below the gap by 3% on average, while Abbe numbers were about a quarter too high, and absorption near the edge was often only half the measured."}, "notes": ["Local fields would lower the index and the absorption most for light polarised perpendicular to its chains. If p, d or f levels of Pb and Pt form a band edge, spin–orbit coupling mixes them, which can brighten a weak or forbidden transition, though not one that parity forbids, and can shrink the spread between polarisations.", "If this gap lies between the filled and the empty d levels of Pt, excitations within that shell can absorb light far below it.", "The onsets share the error of HSE06's gap. We have no test on such crystals, and in our tests on nine compounds of Pd, Pt or Ir without moments, none an oxide, fluoride or chloride, HSE06 missed the measured gap by 0.3 eV on average, either way.", "In our tests on five halides of Tl or Pb, HSE06's gap with the coupling was 0.4 to 1.0 eV narrower than the measured one.", "The remaining notes are on the crystal's structure and ground state.", "In our tests on compounds of Rh, Ir, Pd, Pt or Au with oxygen or a halogen, the gap in r²SCAN+rVV10 was typically 30 to 50% narrower than HSE06's, which may itself be too wide."], "values": {"refractive_index_at_long_wavelengths": 2.21, "electronic_permittivity": 4.9, "refractive_index_at_589_nm": 2.36, "refractive_index_at_589_nm_by_polarisation": {"across c": 2.28, "along c": 2.52}, "birefringence_at_long_wavelengths": 0.205, "birefringence_at_589_nm": 0.233, "abbe_number": null, "onset_of_direct_absorption_at_1_per_μm_eV": 2.79, "onset_above_band_gap_eV": 0.23, "onset_of_direct_absorption_at_10_per_μm_eV": 3.42, "direct_absorption_at_589_nm_per_μm": 0, "efficiency_of_an_ideal_solar_cell_0.5_μm_thick_by_direct_absorption_percent": 6.9}, "structure": {"cell": {"a": 9.994, "c": 7.368}, "sites": [["Pb", "3a", 0, 0, 0], ["Pt", "3b", 0, 0, 0.5], ["Cl", "18h", 0.1084, 0.8916, 0.6858]], "relaxed_in": "r²SCAN+rVV10", "starting_structure": "a calculated one, made by putting other elements into a structure from the Materials Project or the Crystallography Open Database and relaxing it with the learned potential PET-OMat"}, "ground_state": {"method": "r²SCAN+rVV10", "program": "dft", "energy_above_hull_meV_per_atom": 70, "magnetic_order": "none"}, "notes_on_the_results": {"notes": ["Every transition is moved up by 0.92 eV, which makes the least direct gap 2.70 eV, as in HSE06. The band gap in HSE06 is 2.56 eV, and without phonons nothing is absorbed between the two.", "The transition across r²SCAN+rVV10's least direct gap, at Γ, is forbidden or nearly so: its Kane energy 2|p|²/m is under 0.01 eV. The first transition at that point whose mean Kane energy is 1 eV or more lies 0.72 eV higher.", "Some polarisation reaches 1 per μm at 2.77 eV, and at 2.94 eV all of them do, a spread of 0.17 eV. By axis, it is first reached at 2.77 eV across c and 2.94 eV along c.", "Up to 10 eV, the mean ε₂, smoothed by 0.1 eV, has peaks of 5.9 at 3.9 eV, 5.9 at 5.4 eV, 5.9 at 6.1 eV and 7.4 at 6.7 eV.", "The mean index rises by 0.1570 from 656 to 486 nm, for an Abbe number of 8.7, which doesn't count, since the crystal absorbs at or near those wavelengths.", "Sunlight (AM1.5G) offers 5.5 mA/cm² above the band gap of 2.56 eV, of which a film 500 nm thick on a mirror, with no reflection at its front, absorbs 3.3 by direct transitions. With only the radiative loss of a perfect absorber with that gap, a film's efficiency would be 6.9%.", "Spin–orbit coupling, which is left out, narrows the band gap by 0.09 eV, but hardly changes the least direct one.", "The remaining notes are on the crystal's structure and ground state.", "The crystal lies 70 meV per atom above another structure of this formula, one from Alexandria in space group C2/c."]}, "run_times": {"this_property": ["HSE06 single point with band energies (8 atoms, 54 k-points, bands at 3 k-points): 19 s on 16 vCPUs (Intel Xeon).", "r²SCAN+rVV10 single point with independent-particle optics (8 atoms, 100 k-points, 81 bands, k·p interpolation between the k-points): 39 s on 4 vCPUs (Intel Xeon).", "r²SCAN+rVV10 single point with independent-particle optics (8 atoms, 100 k-points, 1 k-point for the optics, 20 empty bands): 16 s on 4 vCPUs (Intel Xeon).", "Together these used 8.7 vCPU-minutes."]}}